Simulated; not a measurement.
{"material": "amorphous Hf₂Y₂O₇ on Ga₂AsSb", "family": "amorphous insulators on silicon, germanium and other cubic channels", "design": {"channel": "Ga2AsSb", "host": "Y", "guest": "Hf", "share": 0.5, "nitrogen": 0}, "what": "one cell of amorphous Hf₂Y₂O₇", "formula": "Hf18Y18O63", "method": "Quenched from the melt with the learned potential PET-MAD, which also gave the vibrations, and relaxed with its cell in r²SCAN (our DFT code). The gap with vibrations is from one snapshot, so its difference from the gap at rest is noisy. A gap is at Γ. It passes over one filled level for every 20 anions, and up to as many empty ones that are spread over fewer than ten atoms. The optical permittivity is from r²SCAN in VASP.", "check_against_measurements": {"summary": "This method failed its check, against internal photoemission from one group on 12 channels and photoemission from seven groups on silicon. Between channels, a change in the insulator's conduction edge over the channel's valence edge was 0.68 eV off (root mean square), where 0.5 was allowed and predicting no change gives 0.70. A change of insulator was 0.69 eV off for electrons, against 0.64, and 0.87 for holes, against 0.92. Without silica, both were about twice as far off as predicting no change. Against internal photoemission, the conduction edges of insulators other than silica lay 0.5 eV too low on silicon, on average, and 0.5 eV too high on germanium. Barriers for holes were 0.7 eV too high on average, and Al₂O₃'s and HfO₂'s on silicon 0.9 to 2.3 eV too high. Nine of the alloy channels weren't compared, SiGe among them. The channel's gap, which the barrier for electrons subtracts, is unchecked, as are the density, the permittivity and the bonds.", "properties": {}}, "caveats": ["By our own rule, a cell is partly crystallised if its cations' strongest Bragg peak is over half a perfect crystal's. Glassy ones have 0.15 to 0.4 of it, and some lie between.", "The hybrid's gaps of these glasses can miss those of real films by about 2 eV either way. Silica's is 9.9 eV against a measured 8.9 (Afanas'ev and Stesmans, 2000)."], "quench_ps": 13.8, "partly_crystallised": false, "density_g_cm3": 7.058, "optical_permittivity_zz": 3.977, "gap_ev": {"r2scan": 4.405, "hse06": 5.434, "dielectric_dependent_pbe0": 6.195, "dielectric_dependent_pbe0_with_vibrations": 5.75}, "cations": {"Hf": {"anions_around": 6.056, "median_bond_angstrom": 2.078}, "Y": {"anions_around": 6.778, "median_bond_angstrom": 2.31}}, "largest_force_left_ev_angstrom": 0.034, "structure_from_learned_potential": {"lattice_angstrom": [[11.117, 0.0, 0.0], [0.0, 11.117, 0.0], [0.0, 0.0, 11.117]], "sites_fractional": [["Y", 0.8612, 0.5715, 0.1258], ["Y", 0.3655, 0.3711, 0.2401], ["O", 0.2188, 0.366, 0.0853], ["Hf", 0.8529, 0.1475, 0.6052], ["Hf", 0.5707, 0.5504, 0.3656], ["O", 0.184, 0.0623, 0.4558], ["Y", 0.7389, 0.0217, 0.8531], ["Hf", 0.6536, 0.9638, 0.3668], ["O", 0.5224, 0.2869, 0.6486], ["O", 0.1806, 0.7935, 0.7436], ["Y", 0.3513, 0.0257, 0.3416], ["O", 0.5107, 0.3807, 0.3756], ["O", 0.6612, 0.5199, 0.5216], ["Hf", 0.1099, 0.2254, 0.4125], ["O", 0.0721, 0.5643, 0.153], ["O", 0.1503, 0.3688, 0.8505], ["O", 0.9044, 0.5372, 0.3435], ["Y", 0.1099, 0.1926, 0.1214], ["O", 0.5478, 0.1169, 0.3108], ["O", 0.2654, 0.518, 0.321], ["Hf", 0.5678, 0.7739, 0.8541], ["Y", 0.7889, 0.8218, 0.637], ["O", 0.7382, 0.1413, 0.0149], ["O", 0.4773, 0.3102, 0.0873], ["O", 0.7702, 0.4506, 0.7658], ["O", 0.5151, 0.4273, 0.8779], ["O", 0.9479, 0.4767, 0.9519], ["O", 0.2539, 0.2026, 0.2876], ["Hf", 0.427, 0.1422, 0.7042], ["O", 0.3855, 0.8006, 0.9299], ["Y", 0.8582, 0.9426, 0.1334], ["O", 0.9428, 0.7453, 0.7565], ["Hf", 0.8324, 0.7239, 0.3629], ["O", 0.6139, 0.8926, 0.716], ["Hf", 0.861, 0.5995, 0.8322], ["Y", 0.5642, 0.1174, 0.0952], ["Y", 0.5998, 0.2385, 0.4732], ["Y", 0.3509, 0.3183, 0.9278], ["O", 0.0388, 0.8768, 0.5395], ["Hf", 0.0326, 0.9594, 0.3819], ["O", 0.7075, 0.0693, 0.5061], ["O", 0.6688, 0.9398, 0.1881], ["Y", 0.5014, 0.8066, 0.1337], ["Y", 0.8478, 0.4718, 0.5422], ["Hf", 0.13, 0.4981, 0.9899], ["Y", 0.0762, 0.6931, 0.6022], ["O", 0.9665, 0.1243, 0.4504], ["O", 0.2691, 0.227, 0.7155], ["O", 0.7845, 0.2942, 0.5162], ["O", 0.1176, 0.3889, 0.4888], ["O", 0.2958, 0.8094, 0.5216], ["O", 0.596, 0.9165, 0.9626], ["O", 0.1141, 0.6567, 0.4108], ["O", 0.8998, 0.931, 0.9442], ["O", 0.167, 0.9111, 0.9961], ["O", 0.4606, 0.1391, 0.8921], ["Y", 0.2126, 0.957, 0.6224], ["Hf", 0.2951, 0.6728, 0.8219], ["O", 0.4571, 0.6811, 0.7295], ["O", 0.1197, 0.6825, 0.9417], ["Y", 0.1397, 0.7743, 0.1363], ["O", 0.7017, 0.6745, 0.7638], ["O", 0.8794, 0.6776, 0.5298], ["O", 0.0937, 0.0112, 0.7778], ["O", 0.9359, 0.7626, 0.2059], ["O", 0.0436, 0.3174, 0.2723], ["O", 0.8481, 0.9128, 0.3546], ["O", 0.6782, 0.804, 0.4679], ["O", 0.3026, 0.5317, 0.9323], ["O", 0.4868, 0.8793, 0.3514], ["O", 0.8573, 0.9892, 0.6937], ["O", 0.9888, 0.2127, 0.9621], ["O", 0.4036, 0.9912, 0.1156], ["O", 0.1824, 0.8757, 0.3077], ["O", 0.4903, 0.5337, 0.1985], ["O", 0.2288, 0.1458, 0.9599], ["O", 0.015, 0.0399, 0.2078], ["Hf", 0.0847, 0.4966, 0.322], ["Hf", 0.0993, 0.1817, 0.8266], ["O", 0.4239, 0.0515, 0.5431], ["O", 0.7725, 0.1944, 0.764], ["O", 0.3534, 0.9781, 0.7619], ["O", 0.5723, 0.6621, 0.0015], ["Hf", 0.5638, 0.4853, 0.0416], ["O", 0.7017, 0.6445, 0.2678], ["Hf", 0.0448, 0.8584, 0.8641], ["Hf", 0.1354, 0.4088, 0.6734], ["Y", 0.4874, 0.8184, 0.5613], ["Hf", 0.3323, 0.9855, 0.9439], ["O", 0.0173, 0.246, 0.6727], ["O", 0.3239, 0.7327, 0.1936], ["O", 0.2305, 0.5592, 0.6822], ["O", 0.7293, 0.4313, 0.0629], ["Hf", 0.289, 0.703, 0.3686], ["O", 0.4501, 0.6508, 0.4432], ["O", 0.8274, 0.6844, 0.9804], ["Y", 0.815, 0.3081, 0.9196], ["Y", 0.586, 0.4862, 0.7072], ["O", 0.9926, 0.5138, 0.6797]]}, "structure_after_r2scan": {"lattice_angstrom": [[11.024, -0.105, -0.327], [-0.105, 11.149, 0.15], [-0.327, 0.15, 11.155]], "sites_fractional": [["Y", 0.8547, 0.5733, 0.1173], ["Y", 0.3545, 0.3757, 0.2406], ["O", 0.207, 0.3714, 0.0885], ["Hf", 0.8578, 0.1488, 0.606], ["Hf", 0.5648, 0.5485, 0.3607], ["O", 0.1814, 0.0644, 0.4642], ["Y", 0.7503, 0.0122, 0.8465], ["Hf", 0.6472, 0.9606, 0.369], ["O", 0.5406, 0.2963, 0.6529], ["O", 0.1915, 0.7878, 0.755], ["Y", 0.3493, 0.038, 0.3577], ["O", 0.5065, 0.378, 0.376], ["O", 0.6655, 0.5154, 0.5136], ["Hf", 0.106, 0.229, 0.4186], ["O", 0.0663, 0.5672, 0.1556], ["O", 0.1341, 0.3701, 0.856], ["O", 0.8991, 0.5362, 0.3351], ["Y", 0.1021, 0.1935, 0.1271], ["O", 0.546, 0.1175, 0.3095], ["O", 0.2642, 0.5211, 0.3271], ["Hf", 0.636, 0.7426, 0.8613], ["Y", 0.8168, 0.8324, 0.6174], ["O", 0.7329, 0.1265, 0.017], ["O", 0.4663, 0.3129, 0.0919], ["O", 0.7728, 0.4378, 0.7683], ["O", 0.5073, 0.4277, 0.8747], ["O", 0.9384, 0.4721, 0.9582], ["O", 0.2453, 0.2051, 0.2925], ["Hf", 0.4257, 0.1702, 0.7073], ["O", 0.3811, 0.817, 0.9282], ["Y", 0.8328, 0.9466, 0.1241], ["O", 0.9504, 0.744, 0.7477], ["Hf", 0.8256, 0.7199, 0.3531], ["O", 0.6487, 0.8776, 0.7212], ["Hf", 0.873, 0.5868, 0.8142], ["Y", 0.5561, 0.1261, 0.0981], ["Y", 0.5919, 0.2314, 0.4763], ["Y", 0.3365, 0.3251, 0.9293], ["O", 0.037, 0.8764, 0.5432], ["Hf", 0.029, 0.9633, 0.3822], ["O", 0.7128, 0.0558, 0.514], ["O", 0.647, 0.9367, 0.1928], ["Y", 0.4895, 0.8048, 0.1063], ["Y", 0.8521, 0.4699, 0.5313], ["Hf", 0.1213, 0.507, 0.9942], ["Y", 0.0855, 0.6903, 0.6035], ["O", 0.9626, 0.1251, 0.4468], ["O", 0.275, 0.2641, 0.7207], ["O", 0.7847, 0.2905, 0.5129], ["O", 0.1069, 0.3927, 0.4933], ["O", 0.305, 0.8015, 0.5379], ["O", 0.6504, 0.8814, 0.9686], ["O", 0.1154, 0.6583, 0.4113], ["O", 0.9086, 0.9216, 0.9493], ["O", 0.1678, 0.9095, 0.0024], ["O", 0.4509, 0.1532, 0.8962], ["Y", 0.22, 0.9502, 0.6265], ["Hf", 0.3253, 0.6772, 0.8229], ["O", 0.4839, 0.6728, 0.7407], ["O", 0.0772, 0.6885, 0.9536], ["Y", 0.1247, 0.7837, 0.1418], ["O", 0.7231, 0.6584, 0.7214], ["O", 0.89, 0.6757, 0.5181], ["O", 0.134, 0.0142, 0.794], ["O", 0.9148, 0.7606, 0.1931], ["O", 0.0397, 0.3192, 0.2739], ["O", 0.846, 0.909, 0.3522], ["O", 0.6817, 0.793, 0.4595], ["O", 0.292, 0.5448, 0.9391], ["O", 0.4788, 0.894, 0.3909], ["O", 0.8914, 0.9932, 0.7071], ["O", 0.9749, 0.2033, 0.9608], ["O", 0.4099, 0.9924, 0.0911], ["O", 0.1788, 0.8799, 0.3181], ["O", 0.4779, 0.5317, 0.1926], ["O", 0.2204, 0.1564, 0.9682], ["O", 0.0054, 0.0361, 0.2058], ["Hf", 0.0822, 0.4994, 0.3251], ["Hf", 0.0854, 0.1821, 0.834], ["O", 0.4224, 0.11, 0.5358], ["O", 0.7767, 0.1882, 0.7604], ["O", 0.373, 0.9946, 0.7498], ["O", 0.5455, 0.6524, 0.9903], ["Hf", 0.5548, 0.4781, 0.0432], ["O", 0.6914, 0.6378, 0.2568], ["Hf", 0.0462, 0.858, 0.8628], ["Hf", 0.1457, 0.4089, 0.6776], ["Y", 0.5087, 0.7956, 0.5724], ["Hf", 0.3187, 0.9939, 0.9275], ["O", 0.0227, 0.2411, 0.6667], ["O", 0.3185, 0.7441, 0.2011], ["O", 0.2415, 0.5588, 0.6856], ["O", 0.722, 0.4241, 0.0668], ["Hf", 0.2899, 0.7094, 0.3746], ["O", 0.4538, 0.6473, 0.4452], ["O", 0.7883, 0.6649, 0.948], ["Y", 0.8023, 0.3025, 0.9228], ["Y", 0.5905, 0.4831, 0.701], ["O", 0.9958, 0.5132, 0.6822]]}, "run_times": ["r²SCAN and HSE06 on the channel's crystal in our DFT code (8 atoms): 91 s on 16 vCPUs (AMD EPYC).", "melt, quench and vibrations of the glass with PET-MAD, 6 runs (99 atoms): 831 to 927 s each on 4 vCPUs (Intel Xeon).", "r²SCAN relaxation of the glass in our DFT code, 6 runs (99 atoms): 112 to 301 s each on 16 vCPUs (AMD EPYC, Intel Xeon).", "levels of the glass in our DFT code, once with HSE06 and twice with dielectric-dependent PBE0, 6 runs (99 atoms): 342 to 863 s each on 16 vCPUs (AMD EPYC, Intel Xeon).", "melt and quench of the insulator on the channel with PET-MAD, 10 runs (232 atoms): 831 to 1,155 s each on 16 vCPUs (Intel Xeon).", "r²SCAN relaxation of the stack in our DFT code, 10 runs (232 atoms): 315 to 903 s each on 16 vCPUs (AMD EPYC, Intel Xeon)."]}